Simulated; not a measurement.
{"formula": "ZnBr2", "space_group": "I4_1/acd", "property": "point defect", "of": {"defect": "interstitial H"}, "method": {"name": "r²SCAN+rVV10 supercell at one k-point, searched from several starting structures in PBEsol, corrected for its size, and set against HSE06's band edges", "program": "VASP 6.6.1, with our DFT code for the band edges and the permittivity, and pydefect 0.10.1 for the correction", "known_error": "Hydrogen's levels were 0.07 eV from measured ones on average in eight semiconductors, though in wide gaps it came out deep where a shallow state is also seen; formation energies were 0.5 eV off for Schottky and Frenkel pairs, nearly all in halides, and a like calculation of neutral oxygen vacancies was 0.8 eV off."}, "notes": ["Charges from +1 to −1 were calculated, in a supercell of 48 atoms whose images lie 11.2 Å apart. There, at one mean-value k-point, away from Γ, VASP relaxed twelve defect structures with PBEsol, and then, with r²SCAN+rVV10, the best at each charge that the defect held. A relaxation stops, often at its first step in the second functional, once it is predicted to gain under 4 meV more in the first or 8 meV in the second, and that gain is counted. One that runs out of steps may have up to 50 meV left. The size correction (after Kumagai and Oba) uses a static permittivity of 4.9 to 5.4 by axis.", "Only its likeliest places were calculated, so a lower one may have been missed. Only the nearest neighbours are listed, so longer bonds may be left out. HSE06 often makes so wide a gap too narrow, by a few tenths of an eV or, in the widest, by over 2 eV, so levels may lie further from one edge or both than is given, and one just inside the true gap may be missed. The edges' error also passes into the formation energies of charged states, and of those with a shallow or localised carrier.", "The remaining notes are on the crystal's structure and ground state.", "The gap of a halide in r²SCAN+rVV10 is typically 25 to 35% too narrow, by our tests."], "caution": "Some of these results are doubtful; see the notes after them.", "structure": {"origin_choice": 2, "cell": {"a": 11.204, "c": 21.837}, "sites": [["Zn", "32g", 0.1159, 0.1244, 0.3128], ["Br", "16d", 0, 0.25, 0.0042], ["Br", "16e", 0.2429, 0, 0.25], ["Br", "32g", 0.0082, -0.0015, 0.8755]], "relaxed_in": "r²SCAN+rVV10", "starting_structure": "a measured one from the Crystallography Open Database"}, "values": {"host_band_gap_eV": 4.51, "stable_charges": [1, -1], "transition_levels": [{"charges": "+1/-1", "above_valence_band_eV": 2.55, "below_conduction_band_eV": 1.97}], "formation_energy_with_fermi_level_at_valence_band_top_eV": {"+1": -0.22, "0": 2.89, "-1": 4.87}, "formation_energy_with_fermi_level_in_mid_gap_eV": 2.03, "growth_for_these_energies": {"favours_the_defect": "most", "chemical_potentials_from_elements_at_0_K_eV": {"H": -0.71}, "in_equilibrium_with": ["H₂ gas at 1000 K and 1 bar"]}}, "ground_state": {"method": "r²SCAN+rVV10", "program": "our DFT code", "energy_above_hull_meV_per_atom": 0, "magnetic_order": "none"}, "notes_on_the_results": {"notes": ["Aligned by the mean electrostatic potential, HSE06's valence-band top lies 0.48 eV below r²SCAN+rVV10's, and its conduction-band bottom 0.30 eV above r²SCAN+rVV10's, whose gap is 3.73 eV with the supercell's settings. Unless it is said below, a deep level stays put while those edges move, so its depth changes by that edge's shift.", "The level (+1/−1) takes more than one electron at once (negative U), and there the charge 0 lies 0.56 eV higher.", "At a charge of +1, it has 2 Br at 1.70 to 1.84 Å. At a charge of −1, it has 3 Zn at 1.80 to 1.88 Å.", "H₂ is taken as no richer than at 1000 K and 1 bar, and all else is at 0 K. Steam and hydrogen's other gaseous compounds are counted only as solids at 0 K, so in a crystal that hydrogen reduces easily the true formation energy is higher. With the Fermi level less than 0.22 eV above the valence-band top its energy is below zero, so it would form until it had pushed the Fermi level back.", "Another form of this crystal is 1 meV per atom lower, so this one may be unstable to a distortion that this supercell can't hold."]}, "run_times": {"this_property": ["Our DFT code, r²SCAN single point (48 atoms, 2×2×2 k-mesh): 24 s on 4 vCPUs (AMD EPYC).", "Our DFT code, r²SCAN single point (48 atoms, 32 k-points): 14 s on 16 vCPUs (AMD EPYC).", "Our DFT code, r²SCAN single point with band energies, 3 runs (48 atoms): from 7 s (2×2×2 k-mesh, bands at 3 k-points) to 24 s (2×2×2 k-mesh, bands at 20 k-points) on 16 vCPUs (AMD EPYC), summing to 40 s.", "Our DFT code, HSE06 single point (48 atoms, 9 k-points): 2.9 min on 32 vCPUs (Intel Xeon).", "Our DFT code, r²SCAN DFPT Γ-point phonons, permittivity and Born charges with their ground state (48 atoms, 2×2×2 k-mesh, further k-points of its own for the field's response): 82 s on 16 vCPUs (AMD EPYC).", "pydefect, finite-size charge corrections, 12 runs: 1 to 3 s each on 4 vCPUs (AMD EPYC), summing to 24 s.", "Its runs, timed or not, include those on the perfect crystal, and any on an element, but not those behind its hull of competing phases."]}}